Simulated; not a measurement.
{"property": "how strain changes a hop's barrier", "host": "hexagonal La2O3", "formula": "La2O3", "defect": "an interstitial W", "symbol": "W_i", "method": "Plane-wave PAW DFT, in a supercell of 120 sites with one k-point away from Γ, Gaussian smearing of 0.01 eV and no symmetry, at 0 K and without vibrations, dispersion or spin–orbit coupling. The starts are the lowest form and the highest saddle of the lowest path for long-range travel that a search with elastic bands had found in r²SCAN, without strain and with an older build. r²SCAN relaxed the atoms to 0.005 eV/Å without strain, and to 0.01 at each strain of the series. The saddle, to twice those forces, came from a minimum-mode search that tested its curvature and order once but not its ends, and was mostly followed by relaxations across that mode and our own Newton steps along it. HSE06 and PBEsol each moved the atoms again, without strain. Each method has its own lattice and elastic constants, and its cutoff's middle is 570 eV in r²SCAN, 510 eV in HSE06 and 510 eV in PBEsol. Each relaxed cell was searched for lower electronic states. A strained one starts from the unstrained structure and magnetic order, so another form may come lower under strain. Dipoles come from the stress less the perfect supercell's, averaged over the defect's own symmetry. Charged formation energies have Kumagai and Oba's correction, with r²SCAN's static permittivity and its slope in the strain. Their dipoles take the band edge's own slope, in place of the program's estimated offset. A barrier is a plain difference of energies.", "known_error": "This kind missed its check against measurements. The main methods missed five measured migration volumes, all small, by 93% of their mean size on average. Only one was in a host with a gap, germanium, where r²SCAN has the right sign but over twice the size. No saddle's anisotropy was checked. A migration volume can depend on the supercell's size, mostly in oxides and Ge. In r²SCAN a larger supercell changed 13 of 77 migration volumes by over 10% and 0.5 Å³, with a median of 19% among those. Ten of them were among the 32 in oxides, and two among the five in Ge.", "definitions": "Strain and stress are positive in tension. The conventional cell's a lies along x and its b in the plane of x and y, and tensors are listed as xx, yy, zz, yz, xz and xy. The elastic dipole is minus the formation energy's slope in the strain, with the atoms' chemical potentials fixed. The relaxation volume is that energy's slope in the pressure, where 1 Å³ is 6.24 meV/GPa. It's the crystal's change of volume at a fixed number of sites. An atom's listed neighbours are only its nearest, and may leave out bonds that are over about a tenth longer. A charged defect's values depend on where its electrons go, and have the Fermi level tied to the valence band's top unless they name the conduction band. Where a strain splits either edge, dipoles and slopes take its mean. In this host two valleys of the valence band's top are nearly level, so its slope is a blend of theirs. The barrier is the saddle's energy over the lowest form's, which needn't lie beside it, and leaves out the defect's formation. The migration dipole is the saddle's less the mean over the lowest form's orientations, and a positive migration volume means that pressure raises the barrier. Under biaxial strain the crystal is a film on the named plane with a free face, and under uniaxial stress a bar along the named direction with free sides, both by linear elasticity. Slopes are for the printed orientation under each equivalent plane or direction. The series takes at each sign the one that lowers the energy most, as if the defect could turn, and does so for the form and the saddle separately, so it gives the easiest copy of this hop, which needn't be enough for long-range travel. The barrier's slopes hold only while a strain splits the lowest form's orientations by less than kT.", "notes": ["This charge needn't be the stable one at a given Fermi level.", "Without strain, one such path runs only within one plane, or any equivalent one, and the search found none as low that spreads further."], "host_crystal": {"space_group": "P-3m1", "a_b_c_Å": {"r²SCAN": [3.935, 3.935, 6.127], "HSE06": [3.919, 3.919, 6.139], "PBEsol": [3.906, 3.906, 6.041]}, "volume_per_atom_Å3": {"r²SCAN": 16.43, "HSE06": 16.33, "PBEsol": 15.97}, "bulk_modulus_GPa": {"r²SCAN": 116, "HSE06": 117, "PBEsol": 117}, "elastic_constants_in_r²SCAN_GPa": {"C11": 212, "C12": 127, "C13": 85, "C14": 31, "C24": -31, "C33": 134, "C44": 64, "C56": 31, "C66": 43}, "band_gap_eV": {"r²SCAN": 4.23, "HSE06": 5.28, "PBEsol": 3.77}, "gap_under_pressure_meV_per_GPa": {"r²SCAN": 1.8, "HSE06": 5.2, "PBEsol": 2.1}}, "lowest_form": {"charge": 2, "net_spin_μB": 0, "structure_in_r²SCAN": {"point_group_within_0.1_Å": "3m", "in_words": "One W lies between the sites, with 7 O at 2.21 to 2.23 Å, 3 La at 2.87 Å and 3 La at 3.08 Å. The host's other largest moves are O by 0.56 Å, O by 0.34 Å, O by 0.33 Å and O by 0.33 Å.", "nearest_atoms_Å": ["W 0.00 0.00 0.00", "O 0.00 0.00 2.21", "O 0.00 2.13 0.62", "O -1.85 -1.07 0.61", "O 1.85 -1.07 0.61", "O 1.71 0.99 -1.04", "O -1.71 0.99 -1.04", "O 0.00 -1.98 -1.04", "La 0.00 -2.43 1.51", "La 2.12 1.22 1.50", "La -2.12 1.22 1.50", "La -2.06 -1.19 -1.96", "La 2.06 -1.19 -1.96", "La 0.00 2.38 -1.96"]}, "Bader_charges_and_volumes_in_r²SCAN": "W +1.67 e and 11.8 Å³; the perfect host's La +2.09 e and 18.8 Å³; the perfect host's O -1.39 e and 14.8 Å³", "elastic_dipole_eV": {"r²SCAN": [5.0, 5.0, 7.5, 0.0, 0.0, 0.0], "HSE06": [6.0, 6.0, 6.2, 0.0, 0.0, 0.0], "PBEsol": [7.1, 7.1, 5.7, 0.0, 0.0, 0.0]}, "relaxation_volume_Å3": {"r²SCAN": 9.1, "HSE06": 8.4, "PBEsol": 8.5}, "relaxation_volume_with_the_Fermi_level_at_the_conduction_band_Å3": {"r²SCAN": 9.7, "HSE06": 10.1, "PBEsol": 9.2}}, "saddle": {"charge": 2, "net_spin_μB": 0, "structure_in_r²SCAN": {"point_group_within_0.1_Å": "1", "in_words": "One W lies between the sites, with 3 O at 1.85 to 1.98 Å and 2 La at 2.73 to 2.84 Å. One O has 1 W at 1.90 Å, 3 La at 2.45 to 2.52 Å and 1 La at 2.92 Å, and lies 0.78 Å from a site of O, which in the perfect crystal has 4 neighbours at a mean 2.39 Å. The host's other largest moves are La by 0.93 Å, O by 0.92 Å, La by 0.83 Å and O by 0.67 Å.", "nearest_atoms_Å": ["O 0.42 -0.08 -0.85", "W -0.42 0.08 0.85", "O -1.32 0.71 2.33", "O 0.29 -1.69 1.36", "La 2.65 0.92 -0.69", "La 0.49 -2.58 -0.98", "La -1.82 0.88 -1.48", "La 1.02 -0.12 3.16", "La 0.58 -0.17 -3.76"]}, "Bader_charges_and_volumes_in_r²SCAN": "W +1.34 e and 18.5 Å³; O -1.30 e and 12.2 Å³", "elastic_dipole_eV": {"r²SCAN": [27.0, 10.7, 31.3, 1.2, 8.0, 2.9], "HSE06": [29.5, 13.2, 30.7, 1.1, 8.3, 2.9], "PBEsol": [28.9, 12.6, 29.3, 1.3, 7.9, 2.9]}, "relaxation_volume_Å3": {"r²SCAN": 36.9, "HSE06": 37.1, "PBEsol": 36.0}, "relaxation_volume_with_the_Fermi_level_at_the_conduction_band_Å3": {"r²SCAN": 37.5, "HSE06": 38.7, "PBEsol": 36.7}}, "hop": {"largest_moves_between_its_ends": "W by (0.1, 1.2, -0.5) Å, O by (0.4, -1.0, 0.4) Å and O by (-0.4, 0.9, -0.3) Å", "barrier_eV": {"r²SCAN": 2.22, "HSE06": 2.29, "PBEsol": 2.77}, "migration_dipole_eV": {"r²SCAN": [21.9, 5.7, 23.7, 1.2, 8.0, 2.9], "HSE06": [23.4, 7.1, 24.4, 1.1, 8.3, 2.9], "PBEsol": [21.8, 5.4, 23.5, 1.3, 7.9, 2.9]}, "migration_volume_Å3": {"r²SCAN": 27.8, "HSE06": 28.6, "PBEsol": 27.5}, "slopes_of_the_barrier": {"meV_per_%_of_biaxial_strain": {"(0 0 1)": {"r²SCAN": 26, "HSE06": -11, "PBEsol": 32}}, "meV_per_%_of_strain_under_uniaxial_stress": {"[1 0 0]": {"r²SCAN": -117, "HSE06": -127, "PBEsol": -115}, "[1 1 0]": {"r²SCAN": 81, "HSE06": 85, "PBEsol": 78}, "[0 1 0]": {"r²SCAN": 51, "HSE06": 36, "PBEsol": 57}}}, "classical_rates_with_an_assumed_prefactor_of_1e13_per_s": {"at_400_°C": {"log10_of_hops_per_s": {"r²SCAN": -3.6, "HSE06": -4.1, "PBEsol": -7.7}, "factor_at_1_GPa_of_pressure": {"r²SCAN": 0.05, "HSE06": 0.046, "PBEsol": 0.052}, "range_of_the_methods_in_decades": 4.1}}}, "agreement_of_the_methods": "Each of the defect's volumes and slopes has 3 methods. Of the 9 that aren't close to zero, they differ on the sign of 1 (the biaxial slope for the barrier on (0 0 1)), and their range is a median 9% of the largest size.", "series_in_r²SCAN": {"hydrostatic_pressure": {"volume_change_%": [-1.5, 0.0, 1.5], "pressure_GPa": [1.79, 0.0, -1.68], "lowest_form": {"mean_distance_from_W_to_its_7_nearest_O_Å": [2.224, 2.225, 2.227]}, "saddle": {"mean_distance_from_W_to_its_3_nearest_O_Å": [1.907, 1.908, 1.908]}, "barrier_eV": [2.525, 2.219, 1.921]}, "biaxial_strain_on_(0 0 1)": {"strain_%": [-2.0, -1.0, 0.0, 1.0, 2.0], "stress_GPa": [-5.02, -2.41, 0.0, 2.2, 4.2], "volume_change_per_unit_strain": 0.73, "lowest_form": {"mean_distance_from_W_to_its_7_nearest_O_Å": [2.209, 2.217, 2.225, 2.233, 2.239]}, "saddle": {"mean_distance_from_W_to_its_3_nearest_O_Å": [1.901, 1.905, 1.908, 1.91, 1.912]}, "barrier_eV": [2.101, 2.176, 2.219, 2.226, 2.194]}, "uniaxial_stress_along_[1 0 0]_unless_another_is_named": {"strain_%": [-1.0, 0.0, 1.0], "stress_GPa": [-0.89, 0.0, 0.87], "volume_change_per_unit_strain": 0.14, "lowest_form": {"mean_distance_from_W_to_its_7_nearest_O_Å": [2.224, 2.225, 2.227]}, "saddle": {"direction": ["[1 1 0]", null, "[1 0 0]"], "mean_distance_from_W_to_its_3_nearest_O_Å": [1.908, 1.908, 1.907]}, "barrier_eV": [2.129, 2.219, 2.097]}}, "run_times": ["r²SCAN relaxation and search for lower states of the perfect supercell, in the DFT code (120 atoms): 177 s on 8 vCPUs (AMD EPYC).", "r²SCAN relaxation and search for lower states, in the DFT code (121 atoms): 508 s on 8 vCPUs (AMD EPYC).", "r²SCAN relaxations and searches for lower states under strain of the perfect supercell, in the DFT code, 4 runs (120 atoms): 315 to 698 s each on 8 vCPUs (AMD EPYC).", "r²SCAN relaxations and searches for lower states under strain, in the DFT code (121 atoms): 5,860 s on 8 vCPUs (Intel Xeon).", "r²SCAN saddle search and search for lower states, in the DFT code (121 atoms): 3,085 s on 8 vCPUs (Intel Xeon).", "r²SCAN saddle searches and searches for lower states under strain, in the DFT code (121 atoms): 5,363 s on 8 vCPUs (AMD EPYC).", "HSE06 relaxation and search for lower states of the perfect supercell, in the DFT code (120 atoms): 48 s on one H200.", "HSE06 relaxation and search for lower states, in the DFT code (121 atoms): 31 s on one H200.", "HSE06 saddle search and search for lower states, in the DFT code (121 atoms): 80 s on one H200.", "PBEsol relaxation and search for lower states of the perfect supercell, in the DFT code (120 atoms): 154 s on 8 vCPUs (AMD EPYC).", "PBEsol relaxation and search for lower states, in the DFT code (121 atoms): 195 s on 8 vCPUs (Intel Xeon).", "PBEsol saddle search and search for lower states, in the DFT code (121 atoms): 523 s on 8 vCPUs (Intel Xeon)."]}